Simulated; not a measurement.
{"formula": "Zr2CoN", "space_group": "Cmcm", "property": "plasma frequency and Fermi velocity", "method": {"name": "r²SCAN", "program": "The DFT code and BoltzTraP2 26.3.1", "known_error": "In our tests on 28 metals, its plasma frequencies missed the measured ones by 13% in the median and were mostly too high, most of all in the magnets Fe and FeSn, at 1.7 and 2.6 times the measured."}, "notes": ["The sums over the Fermi surface are at 300 K, without spin–orbit coupling. The plasma frequency is Drude's, unscreened. All electrons are taken to have one mean free path λ, which isn't calculated. Correlations that make electrons heavier are left out.", "These are the figures of the magnetic order that is given, and can change much with that order.", "The remaining notes are on the crystal's structure and ground state.", "r²SCAN can give a metal moments that are too large, or that the real one lacks, and can choose the wrong order."], "caution": "Some of these results are doubtful; see the notes after them.", "values": {"plasma_frequency_eV": 3.61, "rms_fermi_velocity_1e5_m_per_s": 4.24, "resistivity_times_mean_free_path_1e-16_ohm_m2": 17.1, "lowest_plasma_frequency_eV": 1.63, "highest_plasma_frequency_eV": 4.29, "resistivity_times_mean_free_path_along_best_axis_1e-16_ohm_m2": 12.3, "resistivity_times_mean_free_path_along_worst_axis_1e-16_ohm_m2": 62.3}, "structure": {"cell": {"a": 3.381, "b": 20.344, "c": 3.349}, "sites": [["Zr", "4c", 0, 0.0845, 0.25], ["Zr", "4c", 0, 0.3035, 0.25], ["Co", "4c", 0, 0.4605, 0.25], ["N", "4c", 0, 0.1947, 0.25]], "relaxed_in": "r²SCAN", "starting_structure": "a calculated one from the Alexandria database"}, "ground_state": {"method": "r²SCAN", "program": "dft", "energy_above_hull_meV_per_atom": 86, "magnetic_order": "antiferromagnetic"}, "notes_on_the_results": {"notes": ["The plasma frequency is 4.29 eV along a, 4.24 along c and 1.63 along b, with a root mean square of 3.61. On their own k-mesh, these sums have 0.40 states per eV and atom at the Fermi level.", "The resistivity times λ is 12.3 × 10⁻¹⁶ Ω m² along a, 12.8 along c and 62.3 along b, with a harmonic mean of 17.1.", "A check of the slopes at some points suggests that the interpolation makes the plasma frequency about 3% too low."]}, "run_times": {"this_property": ["r²SCAN single point with band energies, 51 runs (16 atoms, 440 k-points, spin-polarised): from 43 s (bands at 509 k-points) to 1.8 min (bands at 320 k-points) on 16 vCPUs, summing to 65 min.", "BoltzTraP2, band interpolation and Boltzmann transport, 4 runs (16 atoms): from 4 s (14 bands, 98 irreducible k-points) to 27 s (16 bands, 1,864 irreducible k-points) on 4 vCPUs (AMD EPYC), summing to 45 s.", "BoltzTraP2, band interpolation and Boltzmann transport, 2 runs (16 atoms, 16 bands): 69 s (5,090 irreducible k-points) and 15 min (15,006 irreducible k-points) on 32 vCPUs.", "Together these used 26 vCPU-hours."]}}